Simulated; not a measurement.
{"formula": "ThH2S", "space_group": "Pmmn", "property": "electric field gradients and quadrupole couplings", "method": {"name": "r²SCAN", "program": "dft", "known_error": "In our tests on 74 crystals, 83 quadrupole couplings of various elements lay typically 10% from the measured ones, and within 25% four times in five, though small ones can be far off."}, "notes": ["The gradients are for atoms at rest. Vzz is the tensor's principal value of largest size. A coupling is the size of eQVzz/h, for the isotope's tabulated quadrupole moment Q (Stone, IAEA, INDC(NDS)-0833, 2021).", "Spin–orbit coupling is left out, which can move the gradients at and beside Th. In our tests it moved some heavy elements' by next to nothing, and Bi's in Bi₂Se₃ by over half.", "We haven't compared a gradient at Th with measurement, so the known error doesn't cover it.", "Our tests had no ²H.", "The remaining notes are on the crystal's structure and ground state.", "The gap in r²SCAN is typically 20 to 30% too narrow, by our tests."], "values": {"sites": {"Th": {"Vzz_1e21_V_per_m2": 19.6, "asymmetry": 0.55, "isotope": "229Th", "quadrupole_coupling_size_MHz": 1475, "highest_NQR_line_MHz": 420}, "H": {"Vzz_1e21_V_per_m2": -0.49, "asymmetry": 0.17, "isotope": "2H", "quadrupole_coupling_size_MHz": 0.034, "highest_NQR_line_MHz": 0.027}, "S": {"Vzz_1e21_V_per_m2": 1.03, "asymmetry": 0.33, "Vzz_axis": "along c", "isotope": "33S", "quadrupole_coupling_size_MHz": 1.72, "highest_NQR_line_MHz": 0.876}}}, "structure": {"origin_choice": 2, "cell": {"a": 3.93, "b": 5.547, "c": 5.259}, "sites": [["Th", "2a", 0.25, 0.25, 0.2052], ["H", "4e", 0.25, 0.5487, 0.8989], ["S", "2b", 0.25, 0.75, 0.3951]], "relaxed_in": "r²SCAN", "starting_structure": "a calculated one from the Alexandria database"}, "ground_state": {"method": "r²SCAN", "program": "dft", "energy_above_hull_meV_per_atom": 0, "magnetic_order": "none"}, "notes_on_the_results": {"notes": ["By Löwdin's projections, S's p orbital along the axis of Vzz holds 1.52 electrons, and the two across it 1.56 each on average. These counts move charge from anions to cations, so they compare only between sites with like neighbours, and to about 0.03 electron. In our tests an imbalance of under 0.2 electron followed the gradient poorly."]}, "run_times": {"this_property": ["r²SCAN single point with electric field gradients (8 atoms, 350 k-points): 14 s on 4 vCPUs (Intel Xeon).", "r²SCAN single point (8 atoms, 350 k-points): 19 s on 4 vCPUs (Intel Xeon).", "Together these used 2.2 vCPU-minutes."]}}